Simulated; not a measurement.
{"series": "Ions by the loss of allyl from In(allyl)Meₙ, in the gas", "what_changes": "the number of Me ligands, n", "about": "These values are gathered from the members' own records, and the series may have further members that aren't given here. A pair of members is compared in the methods that have both. The methods disagree on it if two put it in opposite orders, each by more than any stated margin, and it's otherwise too close to tell if one is within that margin. Signs are counted likewise. A percentage is null where the mean size is within the margin. Agreement between methods doesn't show that they're right.", "quantities": [{"quantity": "the threshold at 0 K of dissociative attachment, with the electron on what is lost, in eV", "methods_and_checks": ["A threshold is the least energy that an electron has to bring for the parts at rest, with no barrier or resonance calculated, and a negative one means that the step gives out energy. Single points in PySCF, in a triple-zeta basis with diffuse functions (quadruple zeta for CCSD(T)), on ωB97X-D3(BJ) structures, with a shared spin–orbit shift and, unless the value is vertical, zero-point energy. A member may never have been made. Each ion has the lowest form that any start reached. Other isomers weren't searched for, and may lie lower. Thresholds of attachment aren't checked against measurements."], "members": [{"member": "e⁻ + In(allyl) → In + allyl⁻", "note": "In(allyl) keeps 1 imaginary mode, of up to 70i cm⁻¹, which pushing the atoms that way didn't remove.", "ωB97M-V": 1.39, "PBE0-D3(BJ)": 1.45, "r²SCAN-D4": 1.47, "B2GP-PLYP-D3(BJ)": 1.51, "CCSD(T)": 1.44}, {"member": "e⁻ + In(allyl)Me → InMe + allyl⁻", "ωB97M-V": 0.03, "PBE0-D3(BJ)": 0.14, "r²SCAN-D4": 0.17, "B2GP-PLYP-D3(BJ)": 0.05, "CCSD(T)": 0.03}, {"member": "e⁻ + In(allyl)Me2 → InMe2 + allyl⁻", "ωB97M-V": 1.61, "PBE0-D3(BJ)": 1.55, "r²SCAN-D4": 1.46, "B2GP-PLYP-D3(BJ)": 1.63, "CCSD(T)": 1.67}], "agreement": {"margin": 0.05, "all methods": {"on_each_member's_sign": {"agree": 2, "disagree": 0, "too_close_to_tell": 1}, "on_each_pair's_order": {"agree": 2, "disagree": 0, "too_close_to_tell": 1}}, "PBE0-D3(BJ) against ωB97M-V": {"on_each_member's_sign": {"agree": 2, "disagree": 0, "too_close_to_tell": 1}, "on_each_pair's_order": {"agree": 3, "disagree": 0}, "mean_difference": 0.0367, "mean_absolute_difference_as_percent_of_the_mean_size": 7.6, "mean_absolute_difference_in_changes_between_members_as_percent_of_their_mean_size": 10.8}, "r²SCAN-D4 against ωB97M-V": {"on_each_member's_sign": {"agree": 2, "disagree": 0, "too_close_to_tell": 1}, "on_each_pair's_order": {"agree": 2, "disagree": 0, "too_close_to_tell": 1}, "mean_difference": 0.0233, "mean_absolute_difference_as_percent_of_the_mean_size": 12.2, "mean_absolute_difference_in_changes_between_members_as_percent_of_their_mean_size": 18.4}, "B2GP-PLYP-D3(BJ) against ωB97M-V": {"on_each_member's_sign": {"agree": 2, "disagree": 0, "too_close_to_tell": 1}, "on_each_pair's_order": {"agree": 3, "disagree": 0}, "mean_difference": 0.0533, "mean_absolute_difference_as_percent_of_the_mean_size": 5.3, "mean_absolute_difference_in_changes_between_members_as_percent_of_their_mean_size": 6.3}, "CCSD(T) against ωB97M-V": {"on_each_member's_sign": {"agree": 2, "disagree": 0, "too_close_to_tell": 1}, "on_each_pair's_order": {"agree": 3, "disagree": 0}, "mean_difference": 0.0367, "mean_absolute_difference_as_percent_of_the_mean_size": 3.6, "mean_absolute_difference_in_changes_between_members_as_percent_of_their_mean_size": 3.8}}}, {"quantity": "the threshold at 0 K of dissociative ionisation, in eV", "methods_and_checks": ["A threshold is the least energy that an electron has to bring for the parts at rest, with no barrier or resonance calculated, and a negative one means that the step gives out energy. Single points in PySCF, in a triple-zeta basis with diffuse functions (quadruple zeta for CCSD(T)), on ωB97X-D3(BJ) structures, with a shared spin–orbit shift and, unless the value is vertical, zero-point energy. A member may never have been made. Each ion has the lowest form that any start reached. Other isomers weren't searched for, and may lie lower. The check that follows covers only the members that are marked as within it. On 16 measured thresholds of dissociative ionisation (of halomethanes, three hydrides and three carbonyls), ωB97M-V is off by a mean of 0.25 eV (2.1%), which passes the limit of 3% that was set beforehand, as do its trends."], "members": [{"member": "e⁻ + In(allyl) → In⁺ + allyl + 2 e⁻", "note": "In(allyl) keeps 1 imaginary mode, of up to 70i cm⁻¹, which pushing the atoms that way didn't remove.", "ωB97M-V": 7.64, "PBE0-D3(BJ)": 7.67, "r²SCAN-D4": 7.72, "B2GP-PLYP-D3(BJ)": 7.71, "CCSD(T)": 7.67}, {"member": "e⁻ + In(allyl)Me → InMe⁺ + allyl + 2 e⁻", "ωB97M-V": 7.92, "PBE0-D3(BJ)": 7.83, "r²SCAN-D4": 7.77, "B2GP-PLYP-D3(BJ)": 7.84, "CCSD(T)": 7.93}, {"member": "e⁻ + In(allyl)Me2 → InMe2⁺ + allyl + 2 e⁻", "ωB97M-V": 7.91, "PBE0-D3(BJ)": 7.76, "r²SCAN-D4": 7.69, "B2GP-PLYP-D3(BJ)": 7.88, "CCSD(T)": 7.99}], "agreement": {"margin": 0.05, "all methods": {"on_each_member's_sign": {"agree": 3, "disagree": 0}, "on_each_pair's_order": {"agree": 0, "disagree": 1, "too_close_to_tell": 2}}, "PBE0-D3(BJ) against ωB97M-V": {"on_each_member's_sign": {"agree": 3, "disagree": 0}, "on_each_pair's_order": {"agree": 2, "disagree": 0, "too_close_to_tell": 1}, "mean_difference": -0.07, "mean_absolute_difference_as_percent_of_the_mean_size": 1.2, "mean_absolute_difference_in_changes_between_members_as_percent_of_their_mean_size": 64.3}, "r²SCAN-D4 against ωB97M-V": {"on_each_member's_sign": {"agree": 3, "disagree": 0}, "on_each_pair's_order": {"agree": 0, "disagree": 0, "too_close_to_tell": 3}, "mean_difference": -0.0967, "mean_absolute_difference_as_percent_of_the_mean_size": 1.9, "mean_absolute_difference_in_changes_between_members_as_percent_of_their_mean_size": 107.1}, "B2GP-PLYP-D3(BJ) against ωB97M-V": {"on_each_member's_sign": {"agree": 3, "disagree": 0}, "on_each_pair's_order": {"agree": 2, "disagree": 0, "too_close_to_tell": 1}, "mean_difference": -0.0133, "mean_absolute_difference_as_percent_of_the_mean_size": 0.8, "mean_absolute_difference_in_changes_between_members_as_percent_of_their_mean_size": 53.6}, "CCSD(T) against ωB97M-V": {"on_each_member's_sign": {"agree": 3, "disagree": 0}, "on_each_pair's_order": {"agree": 2, "disagree": 0, "too_close_to_tell": 1}, "mean_difference": 0.04, "mean_absolute_difference_as_percent_of_the_mean_size": 0.5, "mean_absolute_difference_in_changes_between_members_as_percent_of_their_mean_size": 25.0}}}, {"quantity": "the threshold at 0 K of dissociative attachment, with the electron on what remains, in eV", "methods_and_checks": ["A threshold is the least energy that an electron has to bring for the parts at rest, with no barrier or resonance calculated, and a negative one means that the step gives out energy. Single points in PySCF, in a triple-zeta basis with diffuse functions (quadruple zeta for CCSD(T)), on ωB97X-D3(BJ) structures, with a shared spin–orbit shift and, unless the value is vertical, zero-point energy. A member may never have been made. Each ion has the lowest form that any start reached. Other isomers weren't searched for, and may lie lower. Thresholds of attachment aren't checked against measurements."], "members": [{"member": "e⁻ + In(allyl) → In⁻ + allyl", "note": "In(allyl) keeps 1 imaginary mode, of up to 70i cm⁻¹, which pushing the atoms that way didn't remove. One determinant may give only part of the spin–orbit lowering of the free In⁻, so thresholds that produce it may be too high.", "ωB97M-V": 1.64, "PBE0-D3(BJ)": 1.47, "r²SCAN-D4": 1.36, "B2GP-PLYP-D3(BJ)": 1.75, "CCSD(T)": 1.61}, {"member": "e⁻ + In(allyl)Me → InMe⁻ + allyl", "ωB97M-V": 0.42, "PBE0-D3(BJ)": 0.32, "r²SCAN-D4": 0.21, "B2GP-PLYP-D3(BJ)": 0.41, "CCSD(T)": 0.35}, {"member": "e⁻ + In(allyl)Me2 → InMe2⁻ + allyl", "ωB97M-V": 0.86, "PBE0-D3(BJ)": 0.8, "r²SCAN-D4": 0.62, "B2GP-PLYP-D3(BJ)": 0.86, "CCSD(T)": 0.82}], "agreement": {"margin": 0.05, "all methods": {"on_each_member's_sign": {"agree": 3, "disagree": 0}, "on_each_pair's_order": {"agree": 3, "disagree": 0}}, "PBE0-D3(BJ) against ωB97M-V": {"on_each_member's_sign": {"agree": 3, "disagree": 0}, "on_each_pair's_order": {"agree": 3, "disagree": 0}, "mean_difference": -0.11, "mean_absolute_difference_as_percent_of_the_mean_size": 11.3, "mean_absolute_difference_in_changes_between_members_as_percent_of_their_mean_size": 9.0}, "r²SCAN-D4 against ωB97M-V": {"on_each_member's_sign": {"agree": 3, "disagree": 0}, "on_each_pair's_order": {"agree": 3, "disagree": 0}, "mean_difference": -0.243, "mean_absolute_difference_as_percent_of_the_mean_size": 25.0, "mean_absolute_difference_in_changes_between_members_as_percent_of_their_mean_size": 5.7}, "B2GP-PLYP-D3(BJ) against ωB97M-V": {"on_each_member's_sign": {"agree": 3, "disagree": 0}, "on_each_pair's_order": {"agree": 3, "disagree": 0}, "mean_difference": 0.0333, "mean_absolute_difference_as_percent_of_the_mean_size": 4.1, "mean_absolute_difference_in_changes_between_members_as_percent_of_their_mean_size": 9.8}, "CCSD(T) against ωB97M-V": {"on_each_member's_sign": {"agree": 3, "disagree": 0}, "on_each_pair's_order": {"agree": 3, "disagree": 0}, "mean_difference": -0.0467, "mean_absolute_difference_as_percent_of_the_mean_size": 4.8, "mean_absolute_difference_in_changes_between_members_as_percent_of_their_mean_size": 3.3}}}]}